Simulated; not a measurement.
{"formula": "Ti3CP", "space_group": "Cmcm", "property": "optical response and colour of a metal", "method": {"name": "r²SCAN", "program": "dft", "known_error": "In our tests on 21 metals, its reflectance near 633 nm missed the measured one by 4 percentage points in the median, but by 19 to 28 in copper, TiN and AuAl₂, and in an earlier test by 38 in VN."}, "notes": ["The spectrum is that of independent particles, without local fields or spin–orbit coupling. The free electrons' damping isn't calculated, but taken as 0.1 eV. The transitions between bands are smeared by 0.1 eV, and their lifetimes, which would smooth peaks and dips, are left out.", "A reflectance is a flat surface's at normal incidence, and the colour is that of its mirror reflection in daylight. They and ε are means over polarisations. The film is free-standing and has that mean ε, and the sunlight is AM1.5G. The sphere is far smaller than the wavelength, and a value for a range is a mean over photon energy.", "The lowest plasmon is taken as the first energy at which ε₁ rises through zero with an ε₂ under 2, or under 5 if that zero is sharp. The strongest peak of energy loss can lie far higher. Over 8 eV ε₁ often grazes zero, so the plasmon can be many eV wide, and another zero could have counted. Its energy hasn't been tested against measurement."], "values": {"unscreened_plasma_energy_of_free_electrons_eV": 3.12, "least_unscreened_plasma_energy_over_polarisations_eV": 2.41, "polarisation_of_plasmon_and_onset": "along a", "lowest_plasmon_eV": 20.51, "interband_onset_eV": null, "reflectance_percent": {"450 nm": 44, "550 nm": 49, "633 nm": 52, "650 nm": 53}, "permittivity_at_633_nm": {"ε1": 1.5, "ε2": 20}, "interband_ε2": {"0.5 eV": 38, "0.75 eV": 36, "1 eV": 35, "1.25 eV": 31, "1.5 eV": 27, "2 eV": 19, "3 eV": 13, "5 eV": 10}, "colour_CIELAB": {"L*": 76, "a*": 0, "b*": 6, "C*": 6}, "sunlight_absorbed_by_an_opaque_piece_percent": 46, "daylight_through_a_10_nm_film_percent": 26, "width_of_hyperbolic_range_eV": 0.0, "absorption_of_a_small_sphere_in_water_um2_per_um3": {"400 to 700 nm": 15, "700 to 1350 nm": 4.9}, "mean_interband_ε2_from_800_to_2500_nm": 33}, "structure": {"cell": {"a": 3.226, "b": 10.109, "c": 7.995}, "sites": [["Ti", "4c", 0, 0.0609, 0.25], ["Ti", "8f", 0, 0.3674, 0.0551], ["C", "4a", 0, 0, 0], ["P", "4c", 0, 0.7469, 0.25]], "relaxed_in": "r²SCAN", "starting_structure": "a calculated one from the Alexandria database"}, "ground_state": {"method": "r²SCAN", "program": "dft", "energy_above_hull_meV_per_atom": 0, "magnetic_order": "none"}, "notes_on_the_results": {"notes": ["The free electrons' plasma energy is 3.12 eV (4.0 along a, 2.4 along b and 2.8 along c). The plasmon is given for light polarised along a, where the crystal conducts best. That polarisation's ε₁ first rises through zero at 0.96 eV, but with an ε₂ of 30 that is too damped to count as a plasmon. The lowest zero that is sharp, or has little loss, is the plasmon at 20.51 eV.", "For light polarised along a, the ε₂ of the transitions between bands is already over 1 at 0.3 eV, the lowest energy that is looked at, so no onset is given. A clear window, in which it stays under 1 just above the plasmon, is looked for only where the plasmon lies under 5 eV.", "At 633 nm, by axis, ε is 0.42 + 19i along a, −0.72 + 20i along b and 4.8 + 20i along c. Depending on the polarisation, it reflects 53% along a, 54% along b and 50% along c, a contrast of 4 points.", "The absorption of a small sphere of it in water has no strong, clear peak between 0.5 and 5 eV, but rises to 41 μm² per μm³ by 5 eV. The sphere's plasmon needs ε₁ near −3.5 and a small ε₂.", "From 1.53 eV to 2.24 eV, ε₁ is negative for one polarisation and positive for another, and that is the widest of several such stretches. But to count as hyperbolic it has to be larger in size than ε₂ in both, and no such range is 0.05 eV wide. Within that stretch it comes nearest at 1.64 eV, where ε is 1.0 + 24i along a, −3.1 + 25i along b and 4.6 + 21i along c."]}, "run_times": {"this_property": ["r²SCAN single point with independent-particle optics (10 atoms, 450 k-points, 225-point k-mesh for the optics, 118 bands, k·p interpolation between the k-points): 78 s on 4 vCPUs (AMD EPYC)."]}}